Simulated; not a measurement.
{"formula": "RbNaS", "space_group": "P4/nmm", "property": "point defect", "of": {"defect": "V on Na's site"}, "method": {"name": "r²SCAN+rVV10 supercell at one k-point, searched from several starting structures in PBEsol, corrected for its size, and set against HSE06's band edges", "program": "VASP 6.6.1, with our DFT code for the band edges and the permittivity, and pydefect 0.10.1 for the correction", "known_error": "Twenty-nine levels of Ti to Cu, nearly all in tetrahedral semiconductors, were 0.2 eV from measured ones on average, but both in gaps of over 3.5 eV were 0.8 too high; formation energies were 0.5 eV off for Schottky and Frenkel pairs, nearly all in halides, and a like calculation of neutral oxygen vacancies was 0.8 eV off."}, "notes": ["Charges from +4 to 0 were calculated, in a supercell of 48 atoms whose images lie 12.0 Å apart. There, at one mean-value k-point, away from Γ, VASP relaxed 27 defect structures with PBEsol, and then, with r²SCAN+rVV10, the best at each charge that the defect held. A relaxation stops, often at its first step in the second functional, once it is predicted to gain under 4 meV more in the first or 8 meV in the second, and that gain is counted. One that runs out of steps may have up to 50 meV left. The size correction (after Kumagai and Oba) uses a static permittivity of 6.9 to 7.6 by axis.", "The remaining notes are on the crystal's structure and ground state.", "The gap in r²SCAN+rVV10 is typically 20 to 30% too narrow, by our tests."], "caution": "Some of these results are doubtful; see the notes after them.", "structure": {"origin_choice": 2, "cell": {"a": 4.664, "c": 7.508}, "sites": [["Rb", "2c", 0.25, 0.25, 0.3509], ["Na", "2a", 0.75, 0.25, 0], ["S", "2c", 0.25, 0.25, 0.7943]], "relaxed_in": "r²SCAN+rVV10", "starting_structure": "a measured one from the Crystallography Open Database"}, "values": {"host_band_gap_eV": 3.46, "stable_charges": [2, 1, 0], "further_charges_may_be_stable": true, "transition_levels": [{"charges": "+2/+1", "above_valence_band_eV": 1.69, "below_conduction_band_eV": 1.77}, {"charges": "+1/0", "above_valence_band_eV": 3.18, "below_conduction_band_eV": 0.29}], "formation_energy_with_fermi_level_at_valence_band_top_eV": {"+4": -2.04, "+3": -2.78, "+2": -2.81, "+1": -1.12, "0": 2.05}, "formation_energy_with_fermi_level_in_mid_gap_eV": 0.61, "growth_for_these_energies": {"favours_the_defect": "most", "chemical_potentials_from_elements_at_0_K_eV": {"V": 0.0, "Na": -0.71}, "in_equilibrium_with": ["elemental V", "solid Rb₂S from the Materials Project", "solid VS from the Materials Project"]}, "unpaired_electrons": {"+2": 2, "+1": 3, "0": 4}, "capture_of_a_carrier": {"charge_before": 2, "captures": "electron", "zero_phonon_line_eV": 1.78, "relaxation_energy_eV": 0.85, "mean_phonon_energy_meV": 24, "huang_rhys_factor": 35.9, "classical_barrier_to_nonradiative_capture_eV": 0.25, "emission_peak_if_radiative_eV": 0.92, "emission_width_at_300_K_eV": 0.51}}, "ground_state": {"method": "r²SCAN+rVV10", "program": "our DFT code", "energy_above_hull_meV_per_atom": 0, "magnetic_order": "none"}, "notes_on_the_results": {"notes": ["Aligned by the mean electrostatic potential, HSE06's valence-band top lies 0.41 eV below r²SCAN+rVV10's, and its conduction-band bottom 0.08 eV above r²SCAN+rVV10's, whose gap is 2.98 eV with the supercell's settings. Unless it is said below, a deep level stays put while those edges move, so its depth changes by that edge's shift.", "At a charge of +2, with two unpaired electrons and 95% of the atoms' spin on one V, it has 4 S at 2.37 Å and 4 Na at 3.38 Å, where Na had 4 S at 2.80 Å and 4 Na at 3.30 Å. At a charge of +1, with three unpaired electrons and 97% of the atoms' spin on one V, it has 4 S at 2.52 Å and 4 Na at 3.36 Å, where Na had 4 S at 2.80 Å and 4 Na at 3.30 Å. At a charge of 0, with four unpaired electrons and 92% of the atoms' spin on one V, it has 4 S at 2.64 Å and 4 Na at 3.31 Å, where Na had 4 S at 2.80 Å and 4 Na at 3.30 Å.", "At a charge of +2 the defect can capture an electron from the conduction-band bottom, which frees 1.78 eV. The atoms then move, by 2.7 amu^½ Å in mass-weighted distance, and give 0.85 eV to phonons, so the emission peaks at 0.92 eV. Of that relaxation, 0.33 eV is the correction for the cell's size, mostly for the ions' polarisation beyond it. The motion and its forces are only those within the cell. By the forces that set off that motion, the phonons' mean energy is 24 meV, and so the Huang–Rhys factor is 36. That makes the band 0.34 eV wide at half its height in the cold, and 0.51 eV at 300 K. The two states' parabolas cross 0.25 eV up, which is the classical barrier to capture without light. Any error in HSE06's gap passes into these energies. Stiff modes rule the phonons' mean energy, so the Huang–Rhys factor is a lower bound. This isn't the light of a transition within V's own d or f shells, which wasn't calculated. In our tests in GaN, this method's emission peaks were 0.15 to 0.9 eV too low.", "Where V has a partly filled d or f shell, its levels are less sure, since r²SCAN misplaces such a shell. No run was made at a negative charge, since the search stops where PBEsol shows no level of the defect's own for more electrons, so such a state isn't ruled out.", "With the Fermi level less than 1.41 eV above the valence-band top its energy is below zero, so it would form until it had pushed the Fermi level back.", "The size correction reaches 4.4 eV, so the energy at a charge of +4 and +3 is less sure. Only the nearest neighbours are listed, so longer bonds may be left out. HSE06 often makes so wide a gap too narrow, by a few tenths of an eV or, in the widest, by over 2 eV, so levels may lie further from one edge or both than is given, and one just inside the true gap may be missed. The edges' error also passes into the formation energies of charged states, and of those with a shallow or localised carrier.", "The remaining notes are on the crystal's structure and ground state.", "Learned potentials relaxed some other structures of this formula and put them higher, and DFT didn't calculate them, so one may still be lower."]}, "run_times": {"this_property": ["Our DFT code, r²SCAN single point, 2 runs (6 atoms): 6 s (75 k-points) and 9 s (256 k-points) on 4 vCPUs (AMD EPYC).", "Our DFT code, r²SCAN single point with band energies, 3 runs (6 atoms, 75 k-points): from 4 s (bands at 5 k-points) to 10 s (bands at 63 k-points) on 4 vCPUs (AMD EPYC), summing to 22 s.", "Our DFT code, HSE06 single point (6 atoms, 32 k-points): 8 s on 16 vCPUs (Intel Xeon).", "Our DFT code, r²SCAN single point with band energies (6 atoms, 128 k-points, bands at 4 k-points): 5 s on 4 vCPUs (Intel Xeon).", "Our DFT code, r²SCAN DFPT Γ-point phonons, permittivity and Born charges with their ground state (6 atoms, 75 k-points, further k-points of its own for the field's response): 22 s on 4 vCPUs (Intel Xeon).", "pydefect, finite-size charge corrections, 26 runs: 2 to 4 s each on 4 vCPUs, summing to 63 s.", "Its runs, timed or not, include those on the perfect crystal, and any on an element, but not those behind its hull of competing phases."]}}